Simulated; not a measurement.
{"formula": "Ca2MgRuO6", "space_group": "P2_1/c", "property": "orbital make-up of the electronic states", "method": {"name": "r²SCAN, with Löwdin's projections of the states", "program": "our DFT code", "known_error": "In our tests on 61 crystals, our DFT code and VASP agreed within 0.05 eV on a centre and 1 point on a share nine times in ten, but another choice of orbitals often changes a share by 10 to 60% of itself, and typically moves a centre by 0.1 eV, or by 0.3 for an early metal's d and 0.7 for a metal's p."}, "notes": ["Our DFT code projects the states on free atoms' orbitals, made orthogonal by Löwdin's method, and our own script averages over energy, so counts and shares are approximate.", "A shell's centre is the mean energy of the middle 80% of its filled states, over all its element's atoms, and its marks are the means around their 10% and 90% points. Its count includes its share of the bonds, so a formally empty shell has one too.", "What a shell has below the lowest energy that is counted, as in the 2s bands of N, O and F, is left out, so its count can be short.", "Energies are from the Fermi level, and states are counted down to −12 eV. A shell may have gaps between its marks, so its centre is a mean and needn't be a level. Weight in a distant band can pull a mark far out, and the centre too.", "Densities of states are of both spins, and are converged to about 5%, except beside narrow peaks and in dips. Those at the Fermi level are averaged over about 0.1 eV, so beside a steep edge they take in its tail.", "The rest of the states lies in shells that aren't named, such as most elements' outer s, or in no orbital, as between the atoms. Most metals' empty p shells aren't projected on, so their neighbours' counts and shares take in part of that weight.", "The empty d shell of Ca is projected on for the shares, and not for the counts.", "The d shell of Ca is wide enough to take in part of the neighbours' states, so its weight at the Fermi level can be too high.", "The remaining notes are on the crystal's structure and ground state.", "Without a U, r²SCAN can turn an insulating oxide or halide with moments into a metal.", "r²SCAN can give a metal moments that are too large, or that the real one lacks, and can choose the wrong order."], "caution": "The crystal's structure or ground state is in some doubt; see the notes after the results.", "structure": {"cell": {"a": 5.368, "b": 5.527, "c": 9.341, "beta": 125.1}, "sites": [["Ca", "4e", 0.2609, 0.0545, 0.7483], ["Mg", "2a", 0, 0, 0], ["Ru", "2d", 0.5, 0, 0.5], ["O", "4e", 0.1716, 0.0244, 0.2586], ["O", "4e", 0.2563, 0.6962, 0.0446], ["O", "4e", 0.3559, 0.2148, 0.0472]], "relaxed_in": "r²SCAN", "starting_structure": "a calculated one from the Alexandria database"}, "values": {"filled_shells": {"Ru 4d": {"electrons_per_atom": 5.4, "centre_eV": -4.95, "lower_mark_eV": -6.2, "upper_mark_eV": -0.6}, "O 2p": {"electrons_per_atom": 5.1, "centre_eV": -2.75, "lower_mark_eV": -5.5, "upper_mark_eV": -1.1}}, "states_at_the_fermi_level_per_eV_per_atom": 0.41, "mean_states_per_eV_per_atom_in_ranges_from_the_fermi_level": {"−1.5 to 0 eV": 0.57, "−0.3 to 0 eV": 0.38, "0 to 0.3 eV": 0.28, "0 to 1.5 eV": 0.26}, "shares_at_the_fermi_level_percent": {"O 2p": 57, "Ru 4d": 37, "Ca 3d": 3, "the rest": 3}, "states_at_the_fermi_level_per_eV_per_atom_of_its_element": {"Ca 3d": 0.054, "Ru 4d": 1.51, "O 2p": 0.39}}, "ground_state": {"method": "r²SCAN", "program": "our DFT code", "energy_above_hull_meV_per_atom": 0, "magnetic_order": "ferromagnetic"}, "notes_on_the_results": {"notes": ["Within 1.5 eV of the Fermi level the density of states, per eV and atom and averaged over about 0.1 eV, is highest (1.45) at −1.30 eV. It stays above half of that from −2.48 to −1.07 eV, which reaches beyond those 1.5 eV. Within 1.5 eV of the Fermi level it is lowest (0.007) at +0.55 eV.", "The remaining notes are on the crystal's structure and ground state.", "The ground state leaves out spin–orbit coupling, which is strong on Ru, and can change or remove the moments, and with them the order and any gap."]}, "run_times": {"this_property": ["Our DFT code, r²SCAN single point with density of states, 2 runs (20 atoms, 245 k-points, 1,296-point k-mesh for the density of states, spin-polarised): 1.9 min each on 16 vCPUs (AMD EPYC).", "Of these, the runs added for the analysis of the shells (methods run: r²SCAN) used 30 vCPU-minutes.", "Of these, the runs added for the analysis of the Fermi level (methods run: r²SCAN) used 31 vCPU-minutes.", "A calculation may also rest on runs that weren't added for it."]}}